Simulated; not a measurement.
{"formula": "Cs3NpCl8", "space_group": "Cc", "property": "electric field gradients and quadrupole couplings", "method": {"name": "r²SCAN+U (U = 1 eV on Np)", "program": "dft", "known_error": "In our tests on 74 crystals, none a known magnet or with a U, 83 quadrupole couplings lay typically 10% from the measured ones, but small ones can be far off, and in four salts with nearly degenerate d orbitals Fe's Mössbauer splittings were mostly 1.6 to 3 times too large."}, "notes": ["The gradients are for atoms at rest. Vzz is the tensor's principal value of largest size. A coupling is the size of eQVzz/h, for the isotope's tabulated quadrupole moment Q (Stone, IAEA, INDC(NDS)-0833, 2021). A site's number counts its element's sites in the structure's order.", "Spin–orbit coupling is left out, which can move the gradients at and beside Np. In our tests it moved some heavy elements' by next to nothing, and Bi's in Bi₂Se₃ by over half.", "The gradients are those of the magnetic state, whose order, uneven filling of the orbitals or slight distortion can give a site a gradient or an asymmetry that the structure's symmetry forbids. Where it makes a site's atoms differ, the largest is given. An NQR line leaves out the hyperfine field of that order, which would split it.", "The remaining notes are on the crystal's structure and ground state.", "The ground state's moments on neptunium are the spins alone, without the orbital moments that spin–orbit coupling brings. The real moments on neptunium, and their order, may be quite different, or they may vanish.", "r²SCAN+U can choose the wrong magnetic order, or give one to a crystal that really has none."], "caution": "Some of these results are doubtful; see the notes after them.", "structure": {"cell": {"a": 10.349, "b": 17.962, "c": 8.93, "beta": 92.23}, "sites": [["Cs", "4a", 0, 0.0763, 0], ["Cs", "4a", 0.0388, 0.4227, 0.4742], ["Cs", "4a", 0.2682, 0.3472, 0.9853], ["Np", "4a", 0.2732, 0.1664, 0.558], ["Cl", "4a", 0.0636, 0.2399, 0.6307], ["Cl", "4a", 0.0969, 0.1055, 0.3853], ["Cl", "4a", 0.2562, 0.1678, 0.8688], ["Cl", "4a", 0.272, 0.4994, 0.2358], ["Cl", "4a", 0.28, 0.2818, 0.3861], ["Cl", "4a", 0.2951, 0.0306, 0.6512], ["Cl", "4a", 0.4351, 0.1138, 0.3698], ["Cl", "4a", 0.4836, 0.2253, 0.6662]], "relaxed_in": "r²SCAN+U (U = 1 eV on Np)", "starting_structure": "a calculated one from the Alexandria database"}, "values": {"sites": {"Cs1": {"Vzz_1e21_V_per_m2": -5.45, "asymmetry": 0.3, "isotope": "133Cs", "quadrupole_coupling_size_MHz": 0.452, "highest_NQR_line_MHz": 0.096}, "Cs2": {"Vzz_1e21_V_per_m2": -4.3, "asymmetry": 0.12, "isotope": "133Cs", "quadrupole_coupling_size_MHz": 0.357, "highest_NQR_line_MHz": 0.076}, "Cs3": {"Vzz_1e21_V_per_m2": -5.28, "asymmetry": 0.22, "isotope": "133Cs", "quadrupole_coupling_size_MHz": 0.438, "highest_NQR_line_MHz": 0.093}, "Np": {"Vzz_1e21_V_per_m2": null}, "Cl1": {"Vzz_1e21_V_per_m2": 8.48, "asymmetry": 0.92, "Vzz_axis": "towards a neighbouring Np", "isotope": "35Cl", "quadrupole_coupling_size_MHz": 16.7, "highest_NQR_line_MHz": 9.49}, "Cl2": {"Vzz_1e21_V_per_m2": 8.69, "asymmetry": 0.23, "Vzz_axis": "towards a neighbouring Np", "isotope": "35Cl", "quadrupole_coupling_size_MHz": 17.2, "highest_NQR_line_MHz": 8.66}, "Cl3": {"Vzz_1e21_V_per_m2": 8.88, "asymmetry": 0.23, "Vzz_axis": "along c (towards a neighbouring Np)", "isotope": "35Cl", "quadrupole_coupling_size_MHz": 17.5, "highest_NQR_line_MHz": 8.84}, "Cl4": {"Vzz_1e21_V_per_m2": -0.38, "asymmetry": 0.1, "Vzz_axis": "at 42° to its shortest bond (to Cs)", "isotope": "35Cl", "quadrupole_coupling_size_MHz": 0.745, "highest_NQR_line_MHz": 0.373}, "Cl5": {"Vzz_1e21_V_per_m2": 8.8, "asymmetry": 0.22, "Vzz_axis": "towards a neighbouring Np", "isotope": "35Cl", "quadrupole_coupling_size_MHz": 17.4, "highest_NQR_line_MHz": 8.76}, "Cl6": {"Vzz_1e21_V_per_m2": 8.7, "asymmetry": 0.5, "Vzz_axis": "towards a neighbouring Np", "isotope": "35Cl", "quadrupole_coupling_size_MHz": 17.2, "highest_NQR_line_MHz": 8.95}, "Cl7": {"Vzz_1e21_V_per_m2": 7.54, "asymmetry": 0.27, "Vzz_axis": "towards a neighbouring Np", "isotope": "35Cl", "quadrupole_coupling_size_MHz": 14.9, "highest_NQR_line_MHz": 7.54}, "Cl8": {"Vzz_1e21_V_per_m2": 8.46, "asymmetry": 0.5, "Vzz_axis": "towards a neighbouring Np", "isotope": "35Cl", "quadrupole_coupling_size_MHz": 16.7, "highest_NQR_line_MHz": 8.7}}}, "ground_state": {"method": "r²SCAN+U", "program": "dft", "energy_above_hull_meV_per_atom": 107, "magnetic_order": "ferromagnetic", "kind_of_order_is_decided_in_this_method": false}, "notes_on_the_results": {"notes": ["In 10²¹ V/m², Vzz comes out as +7.15 (asymmetry 0.30) at Np. That isn't given as a value, since the f shell may be partly filled, and this calculation can't be relied on for which of its orbitals are filled.", "By Löwdin's projections, Cl3's p orbital along the axis of Vzz holds 1.71 electrons, and the two across it 1.84 each on average; Cl5's p orbital along the axis of Vzz holds 1.65 electrons, and the two across it 1.81 each on average; Cl6's p orbital along the axis of Vzz holds 1.65 electrons, and the two across it 1.81 each on average. These counts move charge from anions to cations, so they compare only between sites with like neighbours, and to about 0.03 electron. In our tests an imbalance of under 0.2 electron followed the gradient poorly.", "Where the asymmetry is near 1, Vzz's sign and axis say little.", "The remaining notes are on the crystal's structure and ground state.", "The crystal's relaxation began in space group P6_3mc with 24 atoms in the primitive cell, and didn't keep that symmetry.", "The magnetic order is undecided, since the lowest states are too close to rank with confidence. The spins lie 7.3 Å or more apart and hardly couple, so they would be paramagnetic at all but the lowest temperatures.", "The electrons with a U may settle in several states, and this is the lowest that a search found in this cell. An order of f orbitals can distort a crystal far more here than it really does."]}, "run_times": {"this_property": ["r²SCAN+U single point with electric field gradients (24 atoms, 64 k-points, spin-polarised): 5.5 min on 16 vCPUs (Intel Xeon).", "r²SCAN+U single point (24 atoms, 64 k-points, spin-polarised): 6.4 min on 16 vCPUs (Intel Xeon).", "Together these used 3.2 vCPU-hours."]}}